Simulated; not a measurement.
{"formula": "K2LiAgTe2", "space_group": "Ibam", "property": "refractive index and optical absorption", "method": {"name": "r²SCAN+rVV10 by independent particles, moved to HSE06's gap, without excitons, local fields, phonons or spin–orbit coupling", "program": "dft", "known_error": "In our tests on 54 crystals with direct gaps over 1.2 eV, it missed the refractive index measured below the gap by 3% on average, while Abbe numbers were about a quarter too high, and absorption near the edge was often only half the measured."}, "notes": ["If p, d or f levels of Te form a band edge, spin–orbit coupling mixes them, which can shrink the spread between polarisations.", "The onsets share the error of HSE06's gap. In our tests on 80 compounds of Cu or Ag, HSE06 missed the measured gap by 0.35 eV on average, and was usually too narrow.", "The remaining notes are on the crystal's structure and ground state.", "r²SCAN+rVV10 puts Cu's and Ag's filled d levels too high, so such a compound's gap is typically 0.6 to 1.1 eV too narrow, and can close.", "With spin–orbit coupling a gap in r²SCAN+rVV10 is usually too narrow, so it needn't be nearer the real one than the gap without."], "caution": "Some of these results are doubtful; see the notes after them.", "structure": {"cell": {"a": 6.752, "b": 15.564, "c": 6.748}, "sites": [["K", "8j", 0.2393, 0.3328, 0], ["Li", "4a", 0, 0, 0.25], ["Ag", "4b", 0.5, 0, 0.25], ["Te", "8j", 0.2412, 0.1039, 0]], "relaxed_in": "r²SCAN+rVV10", "starting_structure": "a calculated one from the Alexandria database"}, "values": {"refractive_index_at_long_wavelengths": 2.3, "electronic_permittivity": 5.27, "refractive_index_at_589_nm": 2.5, "refractive_index_at_589_nm_by_polarisation": {"along a": 2.5, "along b": 2.46, "along c": 2.52}, "birefringence_at_long_wavelengths": 0.032, "birefringence_at_589_nm": 0.058, "abbe_number": null, "onset_of_direct_absorption_at_1_per_μm_eV": 2.51, "onset_above_band_gap_eV": 0.1, "onset_of_direct_absorption_at_10_per_μm_eV": 3.33, "direct_absorption_at_589_nm_per_μm": 0, "efficiency_of_an_ideal_solar_cell_0.5_μm_thick_by_direct_absorption_percent": 12.0}, "ground_state": {"method": "r²SCAN+rVV10", "program": "dft", "energy_above_hull_meV_per_atom": 6, "magnetic_order": "none"}, "notes_on_the_results": {"notes": ["Every transition is moved up by 0.36 eV, which makes the least direct gap 2.40 eV, as in HSE06. That is also its band gap.", "The transition across r²SCAN+rVV10's least direct gap, at Γ, is allowed: its Kane energy 2|p|²/m is 2.16 eV, as a mean over polarisations (0.00 along a, 0.00 along b and 6.5 along c). Another strong transition lies only 0.09 eV higher, and isn't counted.", "Some polarisation reaches 1 per μm at 2.43 eV, and at 2.69 eV all of them do, a spread of 0.26 eV. By axis, it is first reached at 2.52 eV along a, 2.69 eV along b and 2.43 eV along c.", "Up to 9 eV, the mean ε₂, smoothed by 0.1 eV, has peaks of 8.2 at 4.6 eV and 8.4 at 5.5 eV.", "The mean index rises by 0.2295 from 656 to 486 nm, for an Abbe number of 6.5, which doesn't count, since the crystal absorbs at or near those wavelengths.", "Sunlight (AM1.5G) offers 7.5 mA/cm² above the band gap of 2.40 eV, of which a film 500 nm thick on a mirror, with no reflection at its front, absorbs 6.2. With only the radiative loss of a perfect absorber with that gap, a film's efficiency would be 12.0%.", "Spin–orbit coupling, which is left out, narrows the least direct gap by 0.21 eV, and may move the onsets by as much."]}, "run_times": {"this_property": ["HSE06 single point with band energies (12 atoms, 32 k-points, bands at 4 k-points): 11 s on 16 vCPUs (AMD EPYC).", "r²SCAN+rVV10 single point with independent-particle optics (12 atoms, 48 k-points, 135 bands, k·p interpolation between the k-points): 46 s on 4 vCPUs (AMD EPYC).", "r²SCAN+rVV10 single point with independent-particle optics (12 atoms, 48 k-points, 1 k-point for the optics, 23 empty bands): 26 s on 4 vCPUs (AMD EPYC).", "Together these used 7.7 vCPU-minutes."]}}